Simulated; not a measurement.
{"formula": "WO3", "space_group": "P2_1/c", "property": "a dopant's or impurity's charge states, levels and formation energy", "of": {"defect": "C on O's site", "site": ["O", "4e", 0.2482, 0.1853, 0.494]}, "series": ["Guests on O's site in WO3 (P2_1/c)", "C on O's site in different crystals"], "results": {"r²SCAN": {"method": {"name": "r²SCAN supercell at one k-point, searched from several starting structures in PBEsol, corrected for its size, and set against HSE06's band edges, with the energies of the states that are stable or nearly so from a larger supercell of 160 atoms", "program": "VASP 6.6.1 for the supercells and the alignment of the band edges, and our DFT code for the host's permittivities, gap in HSE06 and competing phases, with our own scripts for the search, the relaxations and the size correction", "known_error": "As it's run here, against 16 measured levels of s and p elements on a site (12 in Si or Ge), this method was 0.09 eV off on average, or 7% of the gap (34% at worst), where guessing mid-gap is 31% off. That passed our mark. It gave no value for 2 more. The tests of the method as it's run here weren't blind: the calculation, and our rules for which values count, were refined after results on those cases had been seen, though nothing was fitted to them. Formation energies were checked only for 8 interstitial 3d metals in Si, and were 0.43 eV (16%) from measured ones on average, and mostly too low.", "formation_energies": "They are VASP's, all lowered by 0.40 eV, which is our DFT code's difference from it on single points at a charge of +6, each with its own elements. That is because VASP's PAW files here are lighter. At a charge of −1 the shifted energy still lies about 0.42 eV below our DFT code's. The codes' difference can change with the guest's valence and bonds, so at another charge most of that shift may not apply."}, "values": {"host_band_gap_in_HSE06_eV": 3.1, "stable_charges": null, "transition_levels": [{"charges": "+6/+5", "above_valence_band_eV": null, "below_conduction_band_eV": null}, {"charges": "+5/+4", "above_valence_band_eV": null, "below_conduction_band_eV": null}, {"charges": "+4/0", "above_valence_band_eV": null, "below_conduction_band_eV": null}, {"charges": "0/-1", "above_valence_band_eV": null, "below_conduction_band_eV": null}], "formation_energy_with_fermi_level_at_valence_band_top_eV": {"+6": -12.72, "+5": null, "+4": -7.67, "0": null, "-1": null, "-2": 10.06}, "formation_energy_with_fermi_level_in_mid_gap_eV": null, "growth_for_these_energies": {"favours_the_defect": "most", "chemical_potentials_from_elements_at_0_K_eV": {"C": 0.0, "O": -2.3}, "in_equilibrium_with": ["elemental C", "solid W₉O₂₆ (structure by analogy)"]}, "unpaired_electrons": {"+6": 0, "+5": 1, "+4": 0, "0": 0, "-1": 1}}, "bader_charges": {"method": "Bader's partition of r²SCAN's density in our DFT code, on VASP's structures and spins, in units of e. They are usually much smaller than formal charges.", "by_the_cell's_charge": {"+6": {"guest": 2.41, "atom_that_it_replaces": -1.02, "nearest_neighbours": [{"element": "O", "count": 3, "mean_charge": -1.23, "in_the_perfect_crystal": -1.07}]}, "+5": {"guest": 2.41, "atom_that_it_replaces": -1.02, "nearest_neighbours": [{"element": "O", "count": 3, "mean_charge": -1.24, "in_the_perfect_crystal": -1.07}]}, "+4": {"guest": 1.45, "atom_that_it_replaces": -1.02, "nearest_neighbours": [{"element": "O", "count": 2, "mean_charge": -1.22, "in_the_perfect_crystal": -1.07}]}, "−1": {"guest": -0.04, "atom_that_it_replaces": -1.02, "nearest_neighbours": [{"element": "O", "count": 1, "mean_charge": -1.23, "in_the_perfect_crystal": -1.09}]}}}, "second_code": {"method": "Our DFT code repeated the stable states in r²SCAN as single points on VASP's structures and spins, with its own PAW files and its own energies of the elements. It then searched each for a lower electronic state, with the spin free and the atoms held. The structures, the band edges, any change in a larger supercell and any hydrogen-like estimate are taken from the first calculation, so those aren't checked.", "search_by_charge": {"+6": "It found no state more than 0.05 eV lower.", "+5": "It found no state more than 0.05 eV lower.", "+4": "It found no state more than 0.05 eV lower.", "−1": "It found no state more than 0.05 eV lower."}}}, "HSE06": {"method": {"name": "HSE06 supercell at one k-point, with the atoms relaxed from where r²SCAN left them after a search in PBEsol, and corrected for its size, with r²SCAN's changes of energy in a larger supercell of 160 atoms", "program": "Our DFT code, after the semilocal runs in VASP 6.6.1, with our own scripts for the search, the relaxations and the size correction", "known_error": "As it's run here, against 18 measured levels of s and p elements on a site (13 in Si or Ge), this method was 0.08 eV off on average, or 9% of the gap (36% at worst), and mostly too high, where guessing mid-gap is 32% off. That passed our mark. The tests of the method as it's run here weren't blind: the calculation, and our rules for which values count, were refined after results on those cases had been seen, though nothing was fitted to them."}, "values": {"host_band_gap_eV": 3.17, "stable_charges": null, "transition_levels": [{"charges": "+6/+5", "above_valence_band_eV": null, "below_conduction_band_eV": null}, {"charges": "+5/-1", "above_valence_band_eV": null, "below_conduction_band_eV": null}]}}, "DD-RSH-CAM": {"method": {"name": "DD-RSH-CAM supercell at one k-point, with the atoms relaxed from where r²SCAN left them after a search in PBEsol, and corrected for its size, with r²SCAN's changes of energy in a larger supercell of 160 atoms", "program": "Our DFT code, after the semilocal runs in VASP 6.6.1, with our own scripts for the search, the relaxations and the size correction", "known_error": "As it's run here, against 16 measured levels of s and p elements on a site (13 in Si or Ge), this method was 0.10 eV off on average, or 10% of the gap (42% at worst), and mostly too high, where guessing mid-gap is 31% off. That passed our mark. It gave no value for 2 more. The tests of the method as it's run here weren't blind: the calculation, and our rules for which values count, were refined after results on those cases had been seen, though nothing was fitted to them."}, "values": {"host_band_gap_eV": 3.86, "stable_charges": null, "transition_levels": [{"charges": "+6/+5", "above_valence_band_eV": null, "below_conduction_band_eV": null}, {"charges": "+5/-1", "above_valence_band_eV": null, "below_conduction_band_eV": null}]}}}, "agreement": "No functional gave this defect settled charges or levels, so there are none to compare.", "explaining_quantities": {"about": "These are for the first supercell, and the charges that came out stable, except those whose energy is only an estimate. Each functional relaxes from the last one's structure, and stops once it's predicted to gain under 8 meV more (16 in r²SCAN, after its first step), so distances may be a few hundredths of an Å off its own minimum, or still the last one's. One k-point can split bonds that should be equal, by as much as 6% for a soft centre in a narrow gap, and so a splitting of that size doesn't show a real distortion. A guest's move off its site may be false too. Orbitals are Kohn–Sham ones at the supercell's one k-point, which misses the band edges, and count from that functional's own valence-band top with no correction for the cell's charge, so they aren't transition levels. The nearest atoms needn't all be bonded.", "host_band_edges_on_r²SCAN's_structure_with_the_mean_potentials_aligned": {"r²SCAN": {"valence_band_top_eV": 0.0, "conduction_band_bottom_eV": 2.1}, "HSE06": {"valence_band_top_eV": -0.67, "conduction_band_bottom_eV": 2.43}}, "host_static_permittivity_in_r²SCAN_principal_values": [10.3, 37.6, 60.6], "r²SCAN": {"moments_and_shares": "within VASP's atomic spheres", "nearest_atoms_of_the_replaced_atom_Å": {"W": [1.76, 2.18]}, "by_charge": {"+6": {"is_settled": false, "nearest_atoms_Å": {"O": [1.28, 1.28, 1.3]}, "guest_off_its_site_Å": 2.54, "largest_move_of_a_host_atom_Å": 0.72, "the_cell's_moment_μB": 0, "highest_filled_orbital": {"eV": 0.28, "percent_on_the_guest": 0}, "lowest_empty_orbital": {"eV": 2.17, "percent_on_the_guest": 0}}, "+5": {"is_settled": false, "nearest_atoms_Å": {"O": [1.28, 1.28, 1.29]}, "guest_off_its_site_Å": 2.55, "largest_move_of_a_host_atom_Å": 0.67, "the_cell's_moment_μB": 1, "moment_on_the_guest_μB": 0.0, "highest_filled_orbital": {"eV": 1.75, "percent_on_the_guest": 0}, "lowest_empty_orbital": {"eV": 2.27, "percent_on_the_guest": 0}}, "+4": {"is_settled": false, "nearest_atoms_Å": {"O": [1.25, 1.27]}, "guest_off_its_site_Å": 1.5, "largest_move_of_a_host_atom_Å": 0.99, "the_cell's_moment_μB": 0, "highest_filled_orbital": {"eV": 0.13, "percent_on_the_guest": 0}, "lowest_empty_orbital": {"eV": 2.37, "percent_on_the_guest": 0}}, "-1": {"is_settled": false, "nearest_atoms_Å": {"O": [1.33], "W": [1.84]}, "guest_off_its_site_Å": 1.11, "largest_move_of_a_host_atom_Å": 0.51, "the_cell's_moment_μB": 1, "moment_on_the_guest_μB": 0.0, "highest_filled_orbital": {"eV": 1.87, "percent_on_the_guest": 1}, "lowest_empty_orbital": {"eV": 2.17, "percent_on_the_guest": 0}}}}, "HSE06": {"moments_and_shares": "Hirshfeld's and Voronoi's, in our DFT code", "nearest_atoms_of_the_replaced_atom_Å": {"W": [1.74]}, "by_charge": {"+6": {"is_settled": false, "nearest_atoms_Å": {"O": [1.27, 1.27, 1.27]}, "guest_off_its_site_Å": 2.5, "largest_move_of_a_host_atom_Å": 0.71, "the_cell's_moment_μB": 0, "highest_filled_orbital": {"eV": 0.28, "percent_on_the_guest": 0}, "lowest_empty_orbital": {"eV": 3.19, "percent_on_the_guest": 0}}, "+5": {"is_settled": false, "nearest_atoms_Å": {"O": [1.27, 1.27, 1.27]}, "guest_off_its_site_Å": 2.5, "largest_move_of_a_host_atom_Å": 0.66, "the_cell's_moment_μB": 1, "moment_on_the_guest_μB": 0.0, "highest_filled_orbital": {"eV": 2.26, "percent_on_the_guest": 0}, "lowest_empty_orbital": {"eV": 3.36, "percent_on_the_guest": 0}}, "-1": {"is_settled": false, "nearest_atoms_Å": {"O": [1.33]}, "guest_off_its_site_Å": 1.08, "largest_move_of_a_host_atom_Å": 0.56, "the_cell's_moment_μB": 1, "moment_on_the_guest_μB": 0.0, "highest_filled_orbital": {"eV": 2.37, "percent_on_the_guest": 1}, "lowest_empty_orbital": {"eV": 3.13, "percent_on_the_guest": 0}}}}, "DD-RSH-CAM": {"moments_and_shares": "Hirshfeld's and Voronoi's, in our DFT code", "nearest_atoms_of_the_replaced_atom_Å": {"W": [1.73]}, "by_charge": {"+6": {"is_settled": false, "nearest_atoms_Å": {"O": [1.26, 1.26, 1.27]}, "guest_off_its_site_Å": 2.4, "largest_move_of_a_host_atom_Å": 0.74, "the_cell's_moment_μB": 0, "highest_filled_orbital": {"eV": 0.23, "percent_on_the_guest": 0}, "lowest_empty_orbital": {"eV": 3.94, "percent_on_the_guest": 0}}, "+5": {"is_settled": false, "nearest_atoms_Å": {"O": [1.26, 1.26, 1.27]}, "guest_off_its_site_Å": 2.39, "largest_move_of_a_host_atom_Å": 0.69, "the_cell's_moment_μB": 1, "moment_on_the_guest_μB": 0.0, "highest_filled_orbital": {"eV": 2.37, "percent_on_the_guest": 0}, "lowest_empty_orbital": {"eV": 4.12, "percent_on_the_guest": 0}}, "-1": {"is_settled": false, "nearest_atoms_Å": {"O": [1.3]}, "guest_off_its_site_Å": 1.01, "largest_move_of_a_host_atom_Å": 0.66, "the_cell's_moment_μB": 1, "moment_on_the_guest_μB": 0.0, "highest_filled_orbital": {"eV": 2.44, "percent_on_the_guest": 1}, "lowest_empty_orbital": {"eV": 3.77, "percent_on_the_guest": 0}}}}}, "structure": {"host": {"relaxed_in": "r²SCAN", "relaxed_by": "our DFT code", "cell": {"a": 5.285, "b": 5.195, "c": 7.74, "beta": 91.36}, "sites": [["W", "4e", 0.2458, 0.2352, 0.2141], ["O", "4e", 0.0393, 0.5369, 0.2825], ["O", "4e", 0.2482, 0.1853, 0.494], ["O", "4e", 0.469, 0.5314, 0.7175]], "starting_structure": "a calculated one from the Materials Project"}, "defect_in_r²SCAN": {"supercell_vectors_Å": [[0.0, -10.39, 0.0], [10.571, 0.0, 0.012], [5.093, -5.195, 7.743]], "the_16_nearest_atoms_from_the_guest_by_charge_Å": {"+6, not settled": [["O", 0.17, -0.47, 1.17], ["O", 0.54, -0.35, -1.11], ["O", -0.88, 0.95, -0.11], ["W", -1.24, 1.04, -2.16], ["W", -1.19, 1.01, 2.29], ["O", 0.34, 2.03, 2.02], ["O", -2.15, -0.53, -1.92], ["O", -2.5, -0.21, 1.73], ["O", 2.7, -0.28, 1.6], ["O", 0.12, 2.33, -2.17], ["W", 1.61, -1.67, -2.33], ["W", 1.74, -1.65, 2.27], ["O", 0.13, -2.7, -2.1], ["O", 0.48, -2.96, 1.82], ["O", 3.04, -0.53, -1.8], ["O", 1.63, 3.22, -0.11]], "+5, not settled": [["O", 0.2, -0.51, 1.16], ["O", 0.52, -0.33, -1.13], ["O", -0.88, 0.95, -0.06], ["W", -1.18, 1.01, -2.22], ["W", -1.17, 1.04, 2.26], ["O", -2.14, -0.54, -1.86], ["O", 0.39, 2.01, 2.03], ["O", -2.49, -0.21, 1.73], ["O", 0.15, 2.32, -2.12], ["O", 2.72, -0.24, 1.64], ["W", 1.72, -1.62, 2.26], ["W", 1.64, -1.71, -2.3], ["O", 0.15, -2.72, -2.04], ["O", 3.04, -0.54, -1.72], ["O", 0.47, -2.98, 1.89], ["O", 1.67, 3.23, -0.08]], "+4, not settled": [["O", 0.34, 0.14, -1.2], ["O", 0.34, 0.74, 0.98], ["W", -1.03, -0.89, 1.69], ["O", 0.61, -1.91, 1.73], ["O", -2.38, 0.22, 1.31], ["O", -1.94, 0.59, -2.05], ["W", -0.83, -0.86, -2.73], ["O", 2.03, 2.35, -0.38], ["O", 2.86, 0.34, 1.26], ["W", 1.87, 1.96, 1.81], ["O", 0.38, -2.16, -2.49], ["W", 1.96, 2.07, -2.1], ["O", -0.77, -0.29, 3.45], ["O", -1.98, -2.39, 1.8], ["O", 1.79, -3.15, -0.37], ["O", 0.62, 3.26, 1.73]], "-1, not settled": [["O", -0.47, 0.67, -1.05], ["W", 0.23, -0.5, 1.76], ["W", 0.54, -0.81, -2.07], ["O", -1.34, 0.44, 2.1], ["O", -0.99, -1.83, -1.74], ["O", 2.06, 0.29, -1.8], ["O", 1.49, 0.91, 2.18], ["O", -0.78, -2.21, 1.91], ["O", -2.27, 2.25, 0.26], ["O", 1.81, -1.75, 2.12], ["W", -2.3, 1.99, -1.48], ["O", 1.57, -2.29, -2.01], ["O", 2.93, 2.0, 0.2], ["O", -3.19, 0.35, -1.54], ["O", 0.2, -0.39, -3.74], ["O", -0.99, 3.26, -1.92]]}}}, "notes": {"on all the methods": ["Charges from +6 to −2 were calculated, in a supercell of 64 atoms whose images lie 10.4 Å apart. There, at one mean-value k-point, away from Γ, VASP relaxed 258 defect structures with PBEsol, and then, with r²SCAN, the best at each charge that the defect held. A relaxation stops, often at its first step in the second functional, once it is predicted to gain under 4 meV more in the first or 8 meV in the second (16 after its first step), and that gain is counted. One that runs out of steps may have up to 50 meV left. The size correction (after Kumagai and Oba) uses a static permittivity of 10 to 61 by axis. Of the structures in PBEsol, 40 began from random distortions on the reported site, at charges of +6, +5, +4 and −2, and seven of these came to no usable end. Where PBEsol left other forms near the best there, the lowest few were relaxed in r²SCAN too. Last, ten in PBEsol began from the best structure of a nearby charge. That stage found no clearly lower state that is counted. Since the first supercell's size can decide between close structures, five more of them, at charges of +6, +4 and −1, were relaxed in r²SCAN in a larger one too. For the charge +4 such a structure lies 0.13 eV (4% of HSE06's gap) below the earlier choice there, and 0.08 eV above it in the first supercell. It takes that one's place in both cells. A structure that was replaced didn't go on to the hybrids, in which it could be the lower. Each of three sites of O had its own search through the charges. The numbers here are for the site O2, on which the defect costs least in PBEsol at a charge of −2.", "The levels on the other sites are only for information, and are from r²SCAN's energies in the first supercell, counted from HSE06's valence-band top. On O3 it costs 0.72 eV more in mid-gap, and has (+6/+5) at 1.95 eV; (+5/+4) not settled; (+4/+3) not settled; (+3/+2) not settled; (+2/+1) not settled; (+1/0) not settled; (0/−2) not settled. On O1 it costs 0.65 eV more in mid-gap, and has (+6/+5) at 2.56 eV; (+5/+4) at 2.71 eV; (+4/+3) at 2.96 eV; (+3/−2) unsettled at 2.98 eV. So a lower state on another site may have been missed.", "At a charge of +5 and +6 it has moved so far that it is really an interstitial beside a vacancy.", "At a charge of −1 the larger supercell changed the energy by far more than is usual, so the two cells may have relaxed to different structures, and the energies and levels there are less sure.", "Only the nearest neighbours are listed, so longer bonds may be left out.", "An element's sites are numbered in the order in which the structure lists them.", "Every value leaves out spin–orbit coupling, which in r²SCAN narrows the host's gap by 0.05 eV (2%).", "The host was relaxed with its symmetry kept. On a coarser k-mesh that both codes took, VASP's gap with the supercell's PAW files differs from our DFT code's in HSE06 by −0.182 eV (−5.9%), and in DD-RSH-CAM by −0.275 eV (−7.0%). The conduction-band bottom is set by our DFT code's gap, so depths below it from VASP's cells would change by as much against VASP's own.", "DD-RSH-CAM's share of exact exchange comes from the electronic permittivity in r²SCAN, and wasn't made self-consistent. Fitted to the screening in the random-phase approximation on r²SCAN's bands, its inverse range is 1.33 Å⁻¹.", "The search can still miss a lower structure. In 91 settled defects of a random sample, twelve further random starting structures at each charge that they held lowered the least energy at some Fermi level by over 0.1 eV in 11, in r²SCAN's first supercell. The median of those falls was 0.4 eV (17% of the gap), and the largest 1.9 eV. Counting unstable charges too, 27 of 424 states fell by over 0.1 eV. This record's values include no such further random structures.", "To scale any error here, 0.1 eV is 3.2% of this crystal's gap in HSE06. The tests and other runs of ours that the methods' notes cite mostly used earlier builds of the programs."], "on r²SCAN": ["Aligned by the mean electrostatic potential, HSE06's valence-band top lies 0.67 eV below r²SCAN's, and its conduction-band bottom 0.33 eV above r²SCAN's, whose gap is 2.10 eV with the supercell's settings. Unless it is said below, a deep level stays put while those edges move, so its depth changes by that edge's shift.", "With r²SCAN, VASP also relaxed the states that are stable or nearly so in a larger supercell, of 160 atoms whose images lie 13.9 Å apart, and corrected them likewise. That changed their energies by +0.99 eV at +6, +0.26 eV at +4, +0.24 eV at +3, +0.12 eV at +2, −0.24 eV at +1, −0.25 eV at 0, −0.73 eV at −1 and +0.05 eV at −2. One more state was run in that cell, but at a charge of +5, a carrier that was held in the first cell didn't stay localised there by our test, which can be too strict, so its energy is less sure. The results include those changes, while the structures and the relaxation that follows a capture are the first cell's. Any other charge takes the change of the nearest one that was repeated, or of that one's earlier structure where the larger cell chose another. Counting from the valence-band top, and with the structures that the larger cell chose, the first cell alone gave (+6/+5) at 2.52 eV; (+5/+4) not settled; (+4/+3) not settled; (+3/+2) not settled; (+2/+1) not settled; (+1/0) not settled. Not all of that is settled. A still larger cell might move (+6/+5), (+4/−1) and the formation energy by up to as much again, either way.", "At a charge of −1 the electron has a wide orbital made of the band's own states, so that electron's energy is counted from the conduction-band bottom, and moves with it from r²SCAN to HSE06.", "At a charge of −1, with one unpaired electron and 72% of the atoms' spin on six W, it has 1 O at 1.33 Å and 1 W at 1.84 Å, where O had 1 W at 1.75 Å, and lies 1.1 Å off the site. At a charge of +4, it has 2 O at 1.26 Å, where O had 1 W at 1.75 Å (of which 1 W is now 2.17 Å away), and lies 1.5 Å off the site, and one O atom has moved 1.0 Å towards the defect's site. At a charge of +5, with one unpaired electron and 75% of the atoms' spin on four W, it has 3 O at 1.28 Å, where O had 1 W at 1.75 Å (of which 1 W is now 3.28 Å away), and lies 2.6 Å off the site. At a charge of +6, it has 3 O at 1.28 to 1.30 Å, where O had 1 W at 1.75 Å (of which 1 W is now 3.30 Å away), and lies 2.5 Å off the site, and one W atom has moved 0.7 Å away from the defect's site.", "At a charge of −2 it or the atoms near it can rearrange, but the best such structure that was found misses being stable by 0.12 eV where it comes nearest: it has 2 W at 1.80 to 2.04 Å, where O had 2 W at 1.75 to 2.18 Å.", "The following capture's numbers are only for information, and aren't settled, since the energy of one of its two charges isn't. At a charge of +5 the defect can capture a hole from the valence-band top, which frees 2.27 eV. The atoms then move, by 3.9 amu^½ Å in mass-weighted distance, and give 0.64 eV to phonons, so the emission peaks at 1.63 eV. Of that relaxation, 0.47 eV is the correction for the cell's size, mostly for the ions' polarisation beyond it. The motion and its forces are only those within the cell. By the forces that set off that motion, the phonons' mean energy is 69 meV, and so the Huang–Rhys factor is 9.2. That makes the band 0.50 eV wide at half its height in the cold, and 0.53 eV at 300 K. The two states' parabolas cross 1.0 eV up, which is the classical barrier to capture without light. Any error in HSE06's gap passes into these energies.", "At a charge of +6 and +4 at least one starting structure didn't settle, or moved atoms too far out for this cell, and is left out. At a charge of +6 the correction for the cell's size is −0.1 eV. It takes the charge as a point, and hasn't been tested here at so high a charge, so what rests on that state is less sure than usual.", "The charge 0 may be stable, since it gives way only to a state with a further electron in a wide orbital, which so small a cell favours. So its energy and levels aren't settled. At a charge of +5 the larger supercell gave no usable energy for its lowest state, so that charge's energy and levels aren't settled. That charge may be the lowest in mid-gap, so the energy there isn't settled.", "These numbers aren't settled, and are only for information. The charges that came out stable are +6, +5, +4 and −1. With the Fermi level at the valence-band top, the formation energy came out at −10.46 eV at a charge of +5, 4.20 eV at 0 and 6.83 eV at −1. Counted from the valence-band top, the runs put the level (+6/+5) at 2.27 eV, the level (+5/+4) at 2.78 eV and the level (+4/−1) at 2.90 eV. In mid-gap the formation energy came out at −3.41 eV.", "O₂ is taken as no richer than at 1000 K and 1 bar, and all else is at 0 K. With the Fermi level less than 2.12 eV above the valence-band top its energy is below zero, so it would form until it had pushed the Fermi level back.", "The energy at a charge of −1 and the levels beside it aren't settled, since they turn on whether one of its orbitals shifts with a band edge from r²SCAN to HSE06. Its structure at a charge of 0 isn't described here, and may differ by bonds that are broken or made. In such a compound of W, HSE06's gap may be too wide as well as too narrow, and the levels' depths err with it. The edges' error also passes into the formation energies of charged states, and of those with a shallow or localised carrier.", "The chemical potentials rest on energies at 0 K in r²SCAN, by our DFT code, of the elements, the host and any competing phases, each relaxed within its symmetry and searched for lower magnetic states in small cells. Those phases were picked from lists of known and predicted crystals by earlier calculations and learned potentials' estimates, so one may have been missed. Unmeasured cells that seem to be only the host with a little of the guest weren't counted.", "The potentials depend on a compound of which our lists have no measured structure. If it isn't really so stable, the defect would usually cost less.", "Between the charges +6 and +5 this C's Bader charge changes by only 0.01 e, so the carriers that make that difference probably lie mostly on the host's atoms."], "on HSE06": ["Our DFT code then relaxed the perfect cell and ten of the defect's structures in HSE06, on the same lattice. The perfect cell's atoms moved by up to 0.07 Å, which gained 0.28 eV, and the defect's structures were given the same moves beforehand. The valence-band top and the gap of 3.17 eV are HSE06's by our DFT code for the crystal's own cell, whose atoms were relaxed likewise, but on a k-mesh and with its symmetry kept. That widened the gap by 0.06 eV.", "The study in r²SCAN has these doubts. The charge 0 may be stable, since it gives way only to a state with a further electron in a wide orbital, which so small a cell favours. So its energy and levels aren't settled. At a charge of +5 the larger supercell gave no usable energy for its lowest state, so that charge's energy and levels aren't settled. That charge may be the lowest in mid-gap, so the energy there isn't settled. The hybrid started only from its structures, so a level beside a charge of +5 and 0 isn't settled here either.", "A carrier that is widely spread in r²SCAN isn't shown to be localised in the hybrid. Such an electron's level is less sure. The levels beside a charge of −1 aren't settled.", "At each structure's end our DFT code searched for a lower electronic state, with the net spin free. The atoms were held in that search, so it can miss a state that is lower only once they have moved. For the states that count it found none more than 0.03 eV lower.", "With r²SCAN, VASP also relaxed the states that are stable or nearly so in a larger supercell, of 160 atoms whose images lie 13.9 Å apart, and corrected them likewise. That changed their energies by +0.99 eV at +6, +0.26 eV at +4, +0.24 eV at +3, +0.12 eV at +2, −0.24 eV at +1, −0.25 eV at 0, −0.73 eV at −1 and +0.05 eV at −2. One more state was run in that cell, but at a charge of +5, a carrier that was held in the first cell didn't stay localised there by our test, which can be too strict, so its energy is less sure. HSE06 wasn't run in that cell, and its energies at those charges are given the same changes. A still larger cell might move a level by up to as much again, either way. Any other charge takes the change of the nearest one that was repeated, or of that one's earlier structure where the larger cell chose another.", "As the Fermi level rises through the gap, the defect's charge seems to go from +6 to +5, then −1. (+6/+5) isn't settled, and came out 2.38 eV above the valence-band top and 0.79 eV below the conduction-band bottom. (+5/−1) isn't settled, and came out 2.98 eV above the valence-band top and 0.19 eV below the conduction-band bottom. It takes more than one electron at once (negative U), and there the charge +4 lies 0.15 eV higher, +3 lies 0.13 eV higher by a hydrogen-like estimate, +2 lies 0.21 eV higher by a hydrogen-like estimate, +1 lies 0.35 eV higher by a hydrogen-like estimate and 0 lies 0.53 eV higher by a hydrogen-like estimate.", "Counting from the valence-band top, the study from r²SCAN's energies, in HSE06's gap of 3.10 eV on r²SCAN's structure, has (+6/+5) at 2.27 eV; (+5/+4) at 2.78 eV; (+4/−1) at 2.90 eV. Not all of that study's levels are settled.", "At a charge of −1, with one unpaired electron and 81% of the atoms' spin on seven W, it has 1 O at 1.33 Å and 1 W at 1.82 Å, where O had 1 W at 1.74 Å, and lies 1.1 Å off the site. At a charge of +5, with one unpaired electron and 76% of the atoms' spin on four W, it has 3 O at 1.27 Å, where O had 1 W at 1.74 Å (of which 1 W is now 3.29 Å away), and lies 2.5 Å off the site. At a charge of +6, it has 3 O at 1.27 Å, where O had 1 W at 1.74 Å (of which 1 W is now 3.32 Å away), and lies 2.5 Å off the site, and 2 W atoms have moved 0.6 to 0.7 Å away from the defect's site.", "At a charge of +4 it can rearrange, but the best such structure that was found misses being stable by 0.15 eV where it comes nearest: it has 2 O at 1.26 Å, where O had 1 W at 1.74 Å (of which 1 W is now 2.16 Å away), and lies 1.4 Å off the site, and one O atom has moved 1.0 Å towards the defect's site.", "The defect's own relaxation in HSE06 gained 0.41 eV at +6, 0.42 eV at +5, 0.14 eV at +4, 0.10 eV at +3, 0.09 eV at +2, 0.04 eV at +1, 0.09 eV at 0, 0.11 eV at −1 and 0.06 eV at −2.", "The following capture's numbers are only for information, and aren't settled, since its level isn't. At a charge of +5 the defect can capture a hole from the valence-band top, which frees 2.38 eV. The atoms then move, by 4.3 amu^½ Å in mass-weighted distance, and give 0.63 eV to phonons, so the emission peaks at 1.74 eV. Of that relaxation, 0.41 eV is the correction for the cell's size, mostly for the ions' polarisation beyond it. The motion and its forces are only those within the cell. By the forces that set off that motion, the phonons' mean energy is 75 meV, and so the Huang–Rhys factor is 8.5. That makes the band 0.51 eV wide at half its height in the cold, and 0.54 eV at 300 K. The two states' parabolas cross 1.2 eV up, which is the classical barrier to capture without light. Any error in HSE06's gap passes into these energies.", "At a charge of +6 and +4 at least one starting structure didn't settle, or moved atoms too far out for this cell, and is left out. At a charge of +6 the correction for the cell's size is −0.6 eV. It takes the charge as a point, and hasn't been tested here at so high a charge, so what rests on that state is less sure than usual.", "In such a compound of W, HSE06's gap may be too wide as well as too narrow, and the levels' depths err with it."], "on DD-RSH-CAM": ["Our DFT code then relaxed the perfect cell and ten of the defect's structures in DD-RSH-CAM, on the same lattice. The perfect cell's atoms moved by up to 0.17 Å, which gained 1.22 eV, and the defect's structures were given the same moves beforehand. The valence-band top and the gap of 3.86 eV are DD-RSH-CAM's by our DFT code for the crystal's own cell, whose atoms were relaxed likewise, but on a k-mesh and with its symmetry kept. That narrowed the gap by 0.04 eV. DD-RSH-CAM's share of exact exchange falls from 100% at short range to 19% at long range, which is the inverse of the crystal's electronic permittivity, and is half way between at 0.4 Å. Where a band edge is made of d levels whose shell isn't full, DD-RSH-CAM's gap can be far too wide: by 1 to 3 eV in the monoxides from MnO to NiO (Liu et al., 2020, J. Phys.: Condens. Matter 32, 015502). In our tests it is 0.7 eV too wide in TiO₂, whose shell is empty, and in LiCoO₂, whose cobalt has no moment, it is 6.5 eV where HSE06 gives 4.2.", "The study in r²SCAN has these doubts. The charge 0 may be stable, since it gives way only to a state with a further electron in a wide orbital, which so small a cell favours. So its energy and levels aren't settled. At a charge of +5 the larger supercell gave no usable energy for its lowest state, so that charge's energy and levels aren't settled. That charge may be the lowest in mid-gap, so the energy there isn't settled. The hybrid started only from its structures, so a level beside a charge of +5 and 0 isn't settled here either.", "At each structure's end our DFT code searched for a lower electronic state, with the net spin free. The atoms were held in that search, so it can miss a state that is lower only once they have moved. For the states that count it found none more than 0.03 eV lower.", "With r²SCAN, VASP also relaxed the states that are stable or nearly so in a larger supercell, of 160 atoms whose images lie 13.9 Å apart, and corrected them likewise. That changed their energies by +0.99 eV at +6, +0.26 eV at +4, +0.24 eV at +3, +0.12 eV at +2, −0.24 eV at +1, −0.25 eV at 0, −0.73 eV at −1 and +0.05 eV at −2. One more state was run in that cell, but at a charge of +5, a carrier that was held in the first cell didn't stay localised there by our test, which can be too strict, so its energy is less sure. DD-RSH-CAM wasn't run in that cell, and its energies at those charges are given the same changes. A still larger cell might move a level by up to as much again, either way. Any other charge takes the change of the nearest one that was repeated, or of that one's earlier structure where the larger cell chose another.", "As the Fermi level rises through the gap, the defect's charge seems to go from +6 to +5, then −1. (+6/+5) isn't settled, and came out 2.72 eV above the valence-band top and 1.14 eV below the conduction-band bottom. (+5/−1) isn't settled: at a charge of +4, a further electron may well be held like the one before it, but this method can't show by how much. The charge of −1 may not be stable at all, since the state at a charge of +1 may lie lower.", "Counting from the valence-band top, the study from r²SCAN's energies, in HSE06's gap of 3.1 eV, has (+6/+5) at 2.27 eV; (+5/+4) at 2.78 eV; (+4/−1) at 2.90 eV. That puts (+6/+5) 0.84 eV, (+5/+4) 0.32 eV and (+4/−1) 0.20 eV below HSE06's conduction-band bottom. Not all of that study's levels are settled.", "At a charge of −1, with one unpaired electron and 74% of the atoms' spin on six W, it has 1 O at 1.30 Å and 1 W at 1.81 Å, where O had 1 W at 1.72 Å, and lies 1.0 Å off the site. At a charge of +5, with one unpaired electron and 74% of the atoms' spin on four W, it has 3 O at 1.26 Å, where O had 1 W at 1.72 Å (of which 1 W is now 3.26 Å away), and lies 2.4 Å off the site. At a charge of +6, it has 3 O at 1.26 Å, where O had 1 W at 1.72 Å (of which 1 W is now 3.28 Å away), and lies 2.4 Å off the site, and 2 O atoms have moved 0.6 to 0.7 Å towards the defect's site.", "At a charge of +4 it can rearrange, but the best such structure that was found misses being stable by 0.41 eV where it comes nearest: it has 2 O at 1.24 Å, where O had 1 W at 1.72 Å (of which 1 W is now 2.15 Å away), and lies 1.4 Å off the site, and one O atom has moved 1.1 Å towards the defect's site.", "The defect's own relaxation in DD-RSH-CAM gained 2.24 eV at +6, 2.34 eV at +5, 0.70 eV at +4, 0.35 eV at +3, 0.29 eV at +2, 0.21 eV at +1, 0.28 eV at 0, 0.53 eV at −1 and 0.12 eV at −2.", "The following capture's numbers are only for information, and aren't settled, since its level isn't. At a charge of +5 the defect can capture a hole from the valence-band top, which frees 2.72 eV. The atoms then move, by 4.7 amu^½ Å in mass-weighted distance, and give 0.60 eV to phonons, so the emission peaks at 2.13 eV. Of that relaxation, 0.36 eV is the correction for the cell's size, mostly for the ions' polarisation beyond it. The motion and its forces are only those within the cell. By the forces that set off that motion, the phonons' mean energy is 76 meV, and so the Huang–Rhys factor is 7.8. That makes the band 0.50 eV wide at half its height in the cold, and 0.53 eV at 300 K. The two states' parabolas cross 1.9 eV up, which is the classical barrier to capture without light. Any error in DD-RSH-CAM's gap passes into these energies.", "At a charge of +6 and +4 at least one starting structure didn't settle, or moved atoms too far out for this cell, and is left out. At a charge of +6 the correction for the cell's size is −0.6 eV. It takes the charge as a point, and hasn't been tested here at so high a charge, so what rests on that state is less sure than usual.", "These further numbers aren't settled. By DD-RSH-CAM's own states, at +6, +5, +4, +3, +2, +1, 0, −1 and −2, the metastable (+3/+2) lies 0.81 eV below the conduction-band bottom, the metastable (+2/+1) lies 0.56 eV below the conduction-band bottom, (+5/−1) lies 0.31 eV below the conduction-band bottom, (+5/+4) lies 0.10 eV inside the conduction band and (+4/+3) lies 1.23 eV inside the conduction band."]}, "run_times": ["HSE06 single point, with a search for lower states, in our DFT code, 2 runs (64 atoms): 151 to 358 s each on 8 vCPUs (AMD EPYC).", "HSE06 relaxation, with a search for lower states, in our DFT code, 11 runs (64 atoms): 196 to 3,871 s each on 8 vCPUs (AMD EPYC, Intel Xeon).", "HSE06 band edges of the host in our DFT code (16 atoms): 20 s on 16 vCPUs (AMD EPYC).", "HSE06 relaxation of the host's own cell in our DFT code (16 atoms): 77 s on 8 vCPUs (AMD EPYC).", "HSE06 band edges of the host in our DFT code (16 atoms): 58 s on 8 vCPUs (Intel Xeon).", "DD-RSH-CAM single point, with a search for lower states, in our DFT code, 2 runs (64 atoms): 341 to 504 s each on 8 vCPUs (AMD EPYC, Intel Xeon).", "DD-RSH-CAM relaxation, with a search for lower states, in our DFT code, 12 runs (64 atoms): 326 to 5,079 s each on 8 vCPUs (AMD EPYC, Intel Xeon).", "DD-RSH-CAM band edges of the host in our DFT code (16 atoms): 30 s on 16 vCPUs (AMD EPYC).", "DD-RSH-CAM relaxation of the host's own cell in our DFT code (16 atoms): 395 s on 8 vCPUs (Intel Xeon).", "DD-RSH-CAM band edges of the host in our DFT code (16 atoms): 154 s on 8 vCPUs (Intel Xeon).", "HSE06 single point of a reference in our DFT code, 2 runs (2 to 4 atoms): 10 to 24 s each on 8 vCPUs (AMD EPYC).", "r²SCAN single point, with a search for lower states, in our DFT code, 5 runs (64 atoms): 41 to 303 s each on 8 vCPUs (AMD EPYC, Intel Xeon).", "r²SCAN single point of a reference in our DFT code, 2 runs (2 to 4 atoms): 4 to 9 s each on 8 vCPUs (AMD EPYC)."]}